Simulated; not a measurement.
{"formula": "LaCuO2", "space_group": "R-3m", "property": "relaxed structure and ground state", "method": {"name": "rev-vdW-DF2", "program": "VASP 6.6.1", "in_general": "The crystal is relaxed with density functional theory in VASP, a plane-wave PAW code, using rev-vdW-DF2, a nonlocal van der Waals functional, with spin. DFT starts from a learned potential's guess (PET-MAD or PET-OMat) where that lies near the starting structure, and from the starting structure too where the guess goes far. A few collinear magnetic orders are tried wherever a moment survives, and the relaxation keeps the starting symmetry unless such an order lowers it. All this is at 0 K, for perfectly ordered crystals, without zero-point energy, spin–orbit coupling or a Hubbard U. VASP gives the energies, forces and stresses, and our own optimiser moves the atoms and the cell, with the stress corrected for the finite cutoff."}, "values": {"volume_Å3_per_atom": 18.09, "density_g_per_cm3": 5.38, "formation_energy_eV_per_atom": -2.437, "band_gap_eV": 2.53, "least_direct_gap_eV": 2.53, "magnetic_order": "none"}, "structure": {"cell": {"a": 3.841, "c": 16.984}, "sites": [["La", "3a", 0, 0, 0], ["Cu", "3b", 0, 0, 0.5], ["O", "6c", 0, 0, 0.3935]], "relaxed_in": "rev-vdW-DF2", "starting_structure": "a measured one from the Crystallography Open Database", "before_relaxation": {"space_group": "R-3m", "cell": {"a": 3.83, "c": 17.1}, "sites": [["La", "3a", 0, 0, 0], ["Cu", "3b", 0, 0, 0.5], ["O", "6c", 0, 0, 0.392]]}}, "measured": ["Measured at an unlisted temperature: a = 3.830 Å and c = 17.100 Å (Haas and Kordes, Zeitschrift für Kristallographie 129, 259, 1969; COD 9008169). The relaxed volume is 0.1% smaller. In the measured cell, the relaxed fractional coordinates put every atom within 0.03 Å of its measured place."], "notes_on_the_results": {"notes": ["Relaxed LaCuO₂: space group R-3m, 4 atoms in the primitive cell, 18.09 Å³ per atom, 5.38 g/cm³", "Neighbours: La has 6 O at 2.44 Å. Cu has 2 O at 1.81 Å (180° apart). O has 1 Cu at 1.81 Å and 3 La at 2.44 Å. The shortest La–Cu distance is 3.60 Å, La–La 3.84 Å and Cu–Cu 3.84 Å.", "Formation energy: −2.437 eV per atom, from double hcp La (space group P6_3/mmc), fcc Cu (space group Fm-3m) and O₂ molecules.", "Magnetism: no moments survive from a start with parallel spins.", "Band gap (rev-vdW-DF2): 2.53 eV, direct, at the zone-boundary point k = (0.5, 0, 0.5). The valence bands are as high at the zone-boundary point k = (0, 0, 1.5), to within 0.01 eV. Here k is in the reciprocal axes of the conventional cell."]}, "run_times": {"this_calculation": ["VASP, rev-vdW-DF2 single point, 2 runs (4 atoms): 27 s (108 k-points, spin-polarised, light settings) and 40 s (320 k-points) on 16 vCPUs.", "The learned potential PET-OMat, finite-difference Hessian to precondition DFT's relaxation (4 atoms): 5 s on 4 vCPUs (AMD EPYC).", "VASP, rev-vdW-DF2 relaxation (4 atoms, 108 k-points, 3 steps): 63 s on 16 vCPUs (AMD EPYC).", "VASP, rev-vdW-DF2 single point with band energies (4 atoms, 196 k-points, bands at 108 k-points): 45 s on 16 vCPUs (AMD EPYC).", "Together these used 47 vCPU-minutes."]}}